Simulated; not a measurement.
{"formula": "Ga2O3", "space_group": "P6_3/mmc", "property": "relaxed structure and formation energy", "method": {"name": "r²SCAN", "program": "dft", "known_error": "On oxides and halides in our tests, it missed measured formation enthalpies by 0.07 eV per atom and volumes by 1% on average. Its competing phases and elements may have used any of our builds. Put on one zero, their energies agreed within 0.13 meV per atom in nine of ten, but about one magnetic run in fifty ended in another state."}, "notes": ["A learned potential took the relaxation's first steps, and DFT finished it. No distortion of lower symmetry was looked for, except any that an order of spins or orbitals brings, so the crystal may be unstable against one.", "The hull is built from a list of measured and predicted phases of these elements, in the same method. Most of those were relaxed by a learned potential and then loosely by DFT, which in a few left the potential's cell as it was.", "A label such as Ga1 counts that element's sites, in the structure's order.", "The formation energy is relative to α-Ga and O₂ molecules.", "The gap in r²SCAN is typically 20 to 30% too narrow, by our tests."], "structure": {"cell": {"a": 3.144, "c": 11.899}, "sites": [["Ga", "2a", 0, 0, 0], ["Ga", "2c", "1/3", "2/3", 0.25], ["O", "2b", 0, 0, 0.25], ["O", "4f", "1/3", "2/3", 0.0808]], "relaxed_in": "r²SCAN", "before_relaxation": {"source": "a calculated one from the Alexandria database", "space_group": "P6_3/mmc", "cell": {"a": 3.19, "c": 12.055}, "sites": [["Ga", "2a", 0, 0, 0], ["Ga", "2c", "1/3", "2/3", 0.25], ["O", "2b", 0, 0, 0.25], ["O", "4f", "1/3", "2/3", 0.0809]]}}, "values": {"formation_energy_eV_per_atom": -2.005, "energy_above_hull_meV_per_atom": 82, "cohesive_energy_eV_per_atom": 4.85, "band_gap_eV": 2.85, "gap_is_direct": true, "least_direct_gap_eV": 2.85, "density_g_per_cm3": 6.11, "volume_Å3_per_atom": 10.19, "magnetic_order": "none", "dimensions_of_bonding": 3, "is_polar": false, "nearest_neighbours_Å": {"Ga–O": 1.82}, "neighbours": {"Ga1": "6 O at 2.05 Å [GaO₆ octahedron, angles 80 to 100°]", "Ga2": "5 O (3 at 1.82 and 2 at 2.01 Å)", "O1": "3 Ga at 1.82 Å", "O2": "4 Ga (1 at 2.01 and 3 at 2.05 Å)"}, "shortest_distances_of_other_pairs_Å": {"Ga–Ga": 3.14}, "lowest_mixture_of_other_formulas": [{"formula": "Ga3O5", "space_group": "Pnma", "share_of_atoms": 0.8, "formation_energy_eV_per_atom": -1.747, "structure_is_from": "the Materials Project"}, {"formula": "GaO", "space_group": "Pbca", "share_of_atoms": 0.2, "formation_energy_eV_per_atom": -1.769, "structure_is_from": "our own calculations"}], "energy_above_that_mixture_meV_per_atom": -253}, "measured": ["Measured on Ga2O3 (C2/m): band gap 4.9 eV (bulk).", "Measured on Ga2O3 (phase not stated): band gap 4.6 eV (probably optical gap).", "Measured on Ga2O3 (β): band gap 4.6 eV (bulk sample, REELS).", "Measured on Ga2O3 (C2/m): cohesive energy 4.94 eV per atom (heats of formation).", "Measured on Ga2O3 (α, R-3c): density 6.44 g/cm³ (X-ray density).", "Measured on Ga2O3 (hexagonal): density 6440 kg/m³.", "Measured on Ga2O3 (α, R-3c): density 6.4 g/cm³.", "Measured on Ga2O3 (C2/m): formation enthalpy -1089 kJ/mol (298 K, Kubaschewski thermochemical tables).", "Measured on Ga2O3 (C2/m): formation enthalpy -1080 kJ/mol (298 K).", "Measured on Ga2O3 (β, C2/m): smallest direct gap 4.9 eV (ARPES).", "Measured on Ga2O3 (β, monoclinic, C2/m): smallest direct gap 4.76 eV.", "Measured on Ga2O3 (C2/m): volume 10.44 Å³/atom (273 K, diffraction)."], "notes_on_the_results": {"notes": ["Through its 6 O, Ga1 shares edges with 6 Ga, and corners with 6 Ga (Ga–O–Ga 118°). Through its 5 O, Ga2 shares corners with 12 Ga (Ga–O–Ga 118 to 120°).", "The crystal lies 82 meV per atom above another structure of this formula, a measured one (COD 2004987) in space group C2/m. That structure has a formation energy of −2.087 eV per atom and 10.5 Å³ per atom, and is listed with 10 atoms in its primitive cell. On its own mesh of k-points, that structure's gap is 3.0 eV in r²SCAN.", "No moments survive from a start with parallel spins.", "The band gap is direct, at Γ."]}, "run_times": {"relaxation_and_ground_state": ["The learned potential PET-MAD, first guess at the structure, which DFT may not use (10 atoms): 13 s on 4 vCPUs (AMD EPYC).", "r²SCAN single point, 2 runs (10 atoms): 4 s (98 k-points, spin-polarised) and 6 s (576 k-points) on 4 vCPUs (AMD EPYC).", "r²SCAN relaxation (10 atoms, 98 k-points, 6 steps): 8 s on 4 vCPUs (AMD EPYC).", "r²SCAN single point with band energies, 2 runs (10 atoms, 98 k-points): 4 s (bands at 3 k-points) and 10 s (bands at 78 k-points) on 4 vCPUs (AMD EPYC).", "Together these used 3.0 vCPU-minutes."]}}